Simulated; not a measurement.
{"formula": "C26H36MnN2O14", "space_group": "P-1", "property": "effective masses", "method": {"name": "r²SCAN+rVV10 without spin–orbit coupling or phonons, as the bare bands' conductivity masses, averaged over each edge's carriers at 300 K", "program": "The DFT code and BoltzTraP2 26.3.1"}, "notes": ["A carrier's mass is the harmonic mean over directions.", "The distance to the next band is the least at one k-point, among the states within 0.1 eV of the edge.", "A density-of-states mass is that of one band with both spins which would hold as many carriers.", "The moments are held in their order, which a real crystal may have lost at 300 K. Another order, even of nearly the same energy, can halve or double a heavy mass.", "Values are capped at 50 mₑ. A heavier mass is only rough, and the interpolation's noise can make it far too light.", "Coordinates of k are in the reciprocal axes of the conventional cell.", "The remaining notes are on the crystal's structure and ground state.", "Without a U, the gap in r²SCAN+rVV10 of a compound with moments on an open d shell can be several times too narrow.", "r²SCAN+rVV10 can choose the wrong magnetic order, or give one to a crystal that really has none."], "caution": "Some of these results are doubtful; see the notes after them.", "structure": {"cell": {"a": 7.168, "b": 7.496, "c": 13.514, "alpha": 85.7, "beta": 83.25, "gamma": 73.27}, "sites": [["N", "2i", 0.335, 0.763, 0.7524], ["H", "2i", 0.0119, 0.3455, 0.0744], ["H", "2i", 0.0907, 0.6272, 0.0256], ["H", "2i", 0.114, 0.1581, 0.8284], ["H", "2i", 0.1343, 0.5471, 0.409], ["H", "2i", 0.1286, 0.0434, 0.6382], ["H", "2i", 0.1845, 0.2945, 0.54], ["H", "2i", 0.1908, 0.1488, 0.1881], ["H", "2i", 0.197, 0.8091, 0.1463], ["H", "2i", 0.2595, 0.9542, 0.8252], ["H", "2i", 0.2368, 0.8966, 0.318], ["H", "2i", 0.3259, 0.1792, 0.9539], ["H", "2i", 0.3325, 0.6089, 0.5258], ["H", "2i", 0.3645, 0.8371, 0.0616], ["H", "2i", 0.3826, 0.0186, 0.6075], ["H", "2i", 0.3282, 0.3085, 0.0398], ["H", "2i", 0.3985, 0.6035, 0.8816], ["H", "2i", 0.4372, 0.3026, 0.6191], ["H", "2i", 0.4663, 0.3004, 0.8021], ["Mn", "1a", 0, 0, 0], ["C", "2i", 0.1232, 0.52, 0.2121], ["C", "2i", 0.157, 0.4043, 0.3895], ["C", "2i", 0.1562, 0.3671, 0.2902], ["C", "2i", 0.1868, 0.2621, 0.4632], ["C", "2i", 0.1875, 0.1825, 0.2649], ["C", "2i", 0.2162, 0.0396, 0.337], ["C", "2i", 0.216, 0.079, 0.4365], ["C", "2i", 0.2652, 0.9534, 0.6026], ["C", "2i", 0.317, 0.7643, 0.6549], ["C", "2i", 0.3495, 0.6015, 0.6045], ["C", "2i", 0.3875, 0.5988, 0.8026], ["C", "2i", 0.4057, 0.4319, 0.6572], ["C", "2i", 0.4248, 0.4295, 0.7581], ["O", "2i", 0.054, 0.7139, 0.9673], ["O", "2i", 0.0767, 0.6871, 0.2373], ["O", "2i", 0.1444, 0.475, 0.1212], ["O", "2i", 0.1987, 0.0619, 0.8698], ["O", "2i", 0.2321, 0.8961, 0.0943], ["O", "2i", 0.2476, 0.9288, 0.5012], ["O", "2i", 0.4064, 0.2418, 0.9831]], "relaxed_in": "r²SCAN+rVV10", "starting_structure": "a measured one from the Crystallography Open Database"}, "values": {"electron_mass_mₑ": 19, "electron_masses_by_direction_mₑ": {"along a": 6.7, "at 31° from [01−1]": "over 50", "at 13° from [1−1−1]": "over 50"}, "electron_density_of_states_mass_mₑ": 11, "effective_density_of_conduction_states_at_300_K_per_cm3": 9.5e+20, "conduction_bottom_at": "zone-boundary point k = (0, 0.5, 0)", "distance_to_the_next_conduction_band_of_its_spin_eV": 0.04, "distance_to_the_conduction_bottom_of_the_other_spin_eV": 0.0, "hole_mass_mₑ": "over 50", "hole_masses_by_direction_mₑ": {"at 2° from b": 20, "at 6° from the normal to the bc plane": "over 50", "normal to the ab plane": "over 50"}, "hole_density_of_states_mass_mₑ": 8.7, "effective_density_of_valence_states_at_300_K_per_cm3": 6.4e+20, "valence_top_at": "zone-boundary point k = (0.5, 0.5, 0.5)", "distance_to_the_next_valence_band_of_its_spin_eV": 0.23, "distance_to_the_valence_top_of_the_other_spin_eV": 1.53}, "ground_state": {"method": "r²SCAN+rVV10", "program": "dft", "energy_above_hull_meV_per_atom": 146, "magnetic_order": "ferromagnetic", "kind_of_order_is_decided_in_this_method": false}, "notes_on_the_results": {"notes": ["Electrons, whose edge lies at the zone-boundary point k = (0, 0.5, 0): 6.69 mₑ along a, 190 at 31° from [01−1] and 370 at 13° from [1−1−1], with a harmonic mean of 19.1. Their density-of-states mass, that of one band with both spins which would hold as many carriers as all their valleys do, is 11.3 mₑ. At the edge's own wavevector, the next band of its spin lies 0.15 eV higher. Among the states within 0.1 eV of the edge, that vertical distance falls to about 0.04 eV. The other spin's edge lies at about the same level.", "Holes, whose edge lies at the zone-boundary point k = (0.5, 0.5, 0.5): 20.0 mₑ at 2° from b, 370 at 6° from the normal to the bc plane and 52000 normal to the ab plane, with a harmonic mean of 57. Their density-of-states mass, that of one band with both spins which would hold as many carriers as all their valleys do, is 8.67 mₑ. At the edge's own wavevector, the next band of its spin lies 0.28 eV lower. Among the states within 0.1 eV of the edge, that vertical distance falls to about 0.23 eV. The other spin's edge lies about 1.53 eV lower.", "HSE06 puts the valence top at zone-boundary point k = (0.5, 0.5, 0), so the holes' masses may differ from these.", "The gap of these bands, 2.17 eV, is well under HSE06's, 4.02, so their edges may be other states than the real ones, or have other shapes.", "The remaining notes are on the crystal's structure and ground state.", "Its volume ends 7% smaller than in the measured structure from which it began. The calculation leaves out thermal and zero-point expansion.", "The magnetic order is undecided, since the lowest states are too close to rank with confidence. The spins lie 7.2 Å or more apart and hardly couple, so they would be paramagnetic at all but the lowest temperatures."], "on_the_method": {"known_error": "We have no test on magnets or on crystals of molecules or on bands as narrow as its electrons' and holes', whose masses depend strongly on the functional, and whose real carriers often hop as small polarons."}}, "run_times": {"this_property": ["r²SCAN+rVV10 single point with band energies, 5 runs (79 atoms, 96 k-points, spin-polarised): from 2.4 min (bands at 1 k-point) to 6.6 min (bands at 320 k-points) on 16 vCPUs (Intel Xeon), summing to 20 min.", "BoltzTraP2, band interpolation and Boltzmann transport (79 atoms, 10 bands, 130 irreducible k-points): 4 s on 4 vCPUs (AMD EPYC).", "Together these used 5.5 vCPU-hours."]}}